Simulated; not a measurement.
{"formula": "AuSn5Se4", "space_group": "I4/mmm", "property": "Mössbauer parameters", "of": {"nucleus": "119Sn"}, "method": {"name": "r²SCAN+rVV10", "program": "dft", "known_error": "In our tests its isomer shifts missed 27 measured ones by 0.12 mm/s on average, and its splittings were typically a quarter off, and too large for tin(II)."}, "notes": ["The parameters are for atoms at rest. Velocities are for the γ ray of 23.87 keV. The splitting has the sign of eQVzz, for the excited level's tabulated quadrupole moment Q of −132 mb (Stone, IAEA, INDC(NDS)-0833, 2021). A site's number counts its element's sites in the structure's order.", "The isomer shift is against CaSnO₃ or SnO₂, from the density at the nucleus by a straight line that is fitted to the measured shifts of 27 sites. How well it ranks similar crystals hasn't been tested.", "Spin–orbit coupling is left out, which can move the gradients at and beside Au and Sn. In our tests it moved some heavy elements' by next to nothing, and Bi's in Bi₂Se₃ by over half."], "values": {"sites": {"Sn1": {"isomer_shift_mm_per_s": 2.91, "quadrupole_splitting_mm_per_s": -1.53, "Vzz_1e21_V_per_m2": 18.5, "asymmetry": 0, "Vzz_axis": "along c (towards a neighbouring Se)"}, "Sn2": {"isomer_shift_mm_per_s": 3.27, "quadrupole_splitting_mm_per_s": 1.11, "Vzz_1e21_V_per_m2": -13.4, "asymmetry": 0, "Vzz_axis": "along c (along its bonds to Au and Se)"}, "Sn3": {"isomer_shift_mm_per_s": 3.62, "quadrupole_splitting_mm_per_s": 0.11, "Vzz_1e21_V_per_m2": -1.35, "asymmetry": 0, "Vzz_axis": "along c (towards a neighbouring Se)"}}, "mean_isomer_shift_mm_per_s": 3.34}, "structure": {"cell": {"a": 4.171, "c": 29.447}, "sites": [["Au", "2a", 0, 0, 0], ["Sn", "2b", 0, 0, 0.5], ["Sn", "4e", 0, 0, 0.0952], ["Sn", "4e", 0, 0, 0.2999], ["Se", "4e", 0, 0, 0.196], ["Se", "4e", 0, 0, 0.3983]], "relaxed_in": "r²SCAN+rVV10", "starting_structure": "a calculated one from the Alexandria database"}, "ground_state": {"method": "r²SCAN+rVV10", "program": "dft", "energy_above_hull_meV_per_atom": 57, "magnetic_order": "none"}, "notes_on_the_results": {"notes": ["By Löwdin's projections, Sn1's valence shell holds 1.81 s and 2.31 p electrons, of which the p orbital along the axis of Vzz holds 0.57 electrons, and the two across it 0.87 each on average; Sn2's valence shell holds 1.81 s and 1.94 p electrons, of which the p orbital along the axis of Vzz holds 0.77 electrons, and the two across it 0.58 each on average; Sn3's valence shell holds 1.86 s and 1.79 p electrons, of which the p orbital along the axis of Vzz holds 0.61 electrons, and the two across it 0.59 each on average. These counts move charge from anions to cations, so they compare only between sites with like neighbours, and to about 0.03 electron. In our tests such counts followed large changes of a gradient, but not always those of about 10%. In a few test crystals an s electron was worth about +3.6 mm/s of shift, and a p electron −0.4."]}, "run_times": {"this_property": ["r²SCAN+rVV10 single point with electric field gradients, 2 runs (10 atoms): 11 s (675 k-points) and 18 s (1,600 k-points) on 16 vCPUs (AMD EPYC).", "r²SCAN+rVV10 single point (10 atoms, 400 k-points): 36 s on 4 vCPUs (AMD EPYC).", "Together these used 10 vCPU-minutes."]}}